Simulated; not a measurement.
{"formula": "Mn2Pd3Zn", "space_group": "P2/m", "property": "altermagnetism and spin splitting", "method": {"name": "r²SCAN", "program": "dft", "known_error": "Its classing of a given order agreed with a second analysis for all 137 antiferromagnets in our tests, so it is as sure as the calculated order and structure."}, "notes": ["The remaining notes are on the crystal's structure and ground state.", "r²SCAN can give a metal moments that are too large, or that the real one lacks, and can choose the wrong order.", "r²SCAN's large moments on Mn made several metals' volumes over 5% too large in our tests."], "structure": {"cell": {"a": 4.547, "b": 2.866, "c": 6.73, "beta": 98.05}, "sites": [["Mn", "2m", 0.1584, 0, 0.3395], ["Pd", "1b", 0, 0.5, 0], ["Pd", "2n", 0.3468, 0.5, 0.6731], ["Zn", "1d", 0.5, 0, 0]], "relaxed_in": "r²SCAN", "starting_structure": "a calculated one from the Alexandria database"}, "values": {"is_altermagnet": false, "largest_spin_moment_within_a_sphere_μB": 4.11}, "ground_state": {"method": "r²SCAN", "program": "dft", "energy_above_hull_meV_per_atom": 12, "magnetic_order": "antiferromagnetic"}, "notes_on_the_results": {"notes": ["In the calculated order, spins are opposed in all of the Mn–Mn pairs at 2.76 Å and in all at 2.87 Å. The real crystal's pattern can be another.", "It isn't an altermagnet, since a translation takes one spin's atoms to the other's, which makes the two spins' bands the same at every k-point. None of the orders that were searched is one.", "The remaining notes are on the crystal's structure and ground state.", "The crystal's relaxation began in space group Cmmm with 6 atoms in the primitive cell, and didn't keep that symmetry."]}}